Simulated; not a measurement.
{"formula": "HgZnP2O7", "space_group": "C2", "property": "orbital make-up of the electronic states", "method": {"name": "r²SCAN, with Löwdin's projections of the states", "program": "our DFT code", "known_error": "In our tests on 61 crystals, our DFT code and VASP agreed within 0.05 eV on a centre and 1 point on a share nine times in ten, but another choice of orbitals often changes a share by 10 to 60% of itself, and typically moves a centre by 0.1 eV, or by 0.3 for an early metal's d and 0.7 for a metal's p."}, "notes": ["Our DFT code projects the states on free atoms' orbitals, made orthogonal by Löwdin's method, and our own script averages over energy, so counts and shares are approximate.", "A shell's centre is the mean energy of the middle 80% of its filled states, over all its element's atoms, and its marks are the means around their 10% and 90% points. Its count includes its share of the bonds, so a formally empty shell has one too.", "What a shell has below the lowest energy that is counted, as in the 2s bands of N, O and F, is left out, so its count can be short.", "In our tests against measurement (in arXiv:1505.05245 and arXiv:2007.11150), r²SCAN put the d states of Zn and Cd 1.6 to 3.2 eV too high.", "Energies are from the valence-band top, and states are counted down to −12 eV, or −17 for Hg 5d and Zn 3d. A shell may have gaps between its marks, so its centre is a mean and needn't be a level. Weight in a distant band can pull a mark far out, and the centre too.", "The shares of the highest filled and the lowest empty state are means over any states that are degenerate with them. Those within 0.3 eV can differ, since a flatter band nearby can outweigh that state.", "These states are calculated without spin–orbit coupling, which would split Hg 5d.", "The remaining notes are on the crystal's structure and ground state.", "The gap in r²SCAN is typically 20 to 30% too narrow, by our tests."], "caution": "Some of these results are doubtful; see the notes after them.", "values": {"filled_shells": {"Hg 5d": {"electrons_per_atom": 9.9, "centre_eV": -4.79, "lower_mark_eV": -6.5, "upper_mark_eV": -2.3}, "Zn 3d": {"electrons_per_atom": 10.0, "centre_eV": -4.14, "lower_mark_eV": -5.6, "upper_mark_eV": -2.3}, "P 3p": {"electrons_per_atom": 1.1, "centre_eV": -5.82, "lower_mark_eV": -9.6, "upper_mark_eV": -2.5}, "O 2p": {"electrons_per_atom": 5.1, "centre_eV": -3.5, "lower_mark_eV": -7.4, "upper_mark_eV": -0.9}}, "shares_within_0.3_eV_of_the_valence_band_top_percent": {"O 2p": 78, "Hg 5d": 16, "Zn 3d": 3, "the rest": 2}, "shares_within_0.3_eV_of_the_conduction_band_bottom_percent": {"O 2p": 12, "Hg 5d": 1, "the rest": 87}, "shares_of_the_highest_filled_state_percent": {"O 2p": 80, "Hg 5d": 16, "Zn 3d": 3, "the rest": 1}, "shares_of_the_lowest_empty_state_percent": {"O 2p": 8, "Hg 5d": 1, "the rest": 90}}, "structure": {"cell": {"a": 6.735, "b": 8.57, "c": 4.549, "beta": 101.66}, "sites": [["Hg", "2a", 0, 0, 0], ["Zn", "2a", 0, 0.3911, 0], ["P", "4c", 0.2092, 0.7115, 0.4143], ["O", "2b", 0, 0.7682, 0.5], ["O", "4c", 0.1366, 0.2073, 0.2908], ["O", "4c", 0.1805, 0.5567, 0.2529], ["O", "4c", 0.2439, 0.3465, 0.7832]], "relaxed_in": "r²SCAN", "starting_structure": "a calculated one from the Open Quantum Materials Database"}, "ground_state": {"method": "r²SCAN", "program": "our DFT code", "energy_above_hull_meV_per_atom": 10, "magnetic_order": "none"}, "notes_on_the_results": {"notes": ["The rest of the states lies in shells that aren't named, such as most elements' outer s, or in no orbital, as between the atoms. At the conduction-band bottom it is so large that the named shells are a poor description. Most metals' empty p shells aren't projected on, so their neighbours' counts and shares take in part of that weight."]}, "run_times": {"this_property": ["Our DFT code, r²SCAN single point with density of states (11 atoms, 150 k-points, 1,573-point k-mesh for the density of states): 40 s on 16 vCPUs (Intel Xeon)."]}}